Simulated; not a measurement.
{"formula": "FeCoNi2", "space_group": "Cmmm", "property": "relaxed structure and formation energy", "method": {"name": "r²SCAN", "program": "dft", "known_error": "On magnetic metals in our tests, it missed measured formation enthalpies by 0.08 eV per atom and volumes by 2% on average. Its competing phases and elements may have used any of our builds. Put on one zero, their energies agreed within 0.13 meV per atom in nine of ten, but about one magnetic run in fifty ended in another state."}, "notes": ["A learned potential took the relaxation's first steps, and DFT finished it. No distortion of lower symmetry was looked for, except any that an order of spins or orbitals brings, so the crystal may be unstable against one.", "The hull is built from a list of measured and predicted phases of these elements, in the same method. Most of those were relaxed by a learned potential and then loosely by DFT, which in a few left the potential's cell as it was.", "In our tests the cohesive energies of 22 transition metals missed by 0.4 eV per atom on average, and a compound carries its elements' errors in proportion.", "The states at the Fermi level are averaged over about 0.1 eV.", "The formation energy is relative to ferromagnetic bcc Fe, ferromagnetic fcc Co (lower in r²SCAN than its usual form) and ferromagnetic fcc Ni.", "r²SCAN puts the magnetic metals Cr, Fe and Co too low in energy beside many of their compounds, so one that has been made can seem unstable, most of all where that element is among its competing phases. In our tests, the formation energies of CoSb, Co₂P, Zr₂Co, HfCo₂, FeGe, FeSi and Cr₃Si lay about 0.1 to 0.2 eV per atom above measured ones, but those of Pt's alloys with Cr or Fe (CrPt₃, FePt, FePt₃ and Fe₃Pt) lay about as far below.", "r²SCAN can give a metal moments that are too large, or that the real one lacks, and can choose the wrong order."], "structure": {"cell": {"a": 4.949, "b": 7.123, "c": 2.475}, "sites": [["Fe", "2a", 0, 0, 0], ["Co", "2b", 0.5, 0, 0], ["Ni", "4f", 0.25, 0.25, 0.5]], "relaxed_in": "r²SCAN", "before_relaxation": {"source": "a calculated one from the Alexandria database", "space_group": "Cmmm", "cell": {"a": 4.977, "b": 7.202, "c": 2.482}, "sites": [["Fe", "2a", 0, 0, 0], ["Co", "2b", 0.5, 0, 0], ["Ni", "4f", 0.25, 0.25, 0.5]]}}, "values": {"formation_energy_eV_per_atom": -0.08, "energy_above_hull_meV_per_atom": 46, "cohesive_energy_eV_per_atom": 4.75, "band_gap_eV": 0.0, "states_at_fermi_level_per_eV_per_atom": 0.65, "unenhanced_sommerfeld_coefficient_mJ_per_K2_per_mol_of_atoms": 1.53, "density_g_per_cm3": 8.84, "volume_Å3_per_atom": 10.91, "magnetic_order": "ferromagnetic", "kind_of_order_is_decided_in_this_method": true, "net_moment_μB_per_formula_unit": 6.23, "dimensions_of_bonding": 3, "is_polar": false, "nearest_neighbours_Å": {"Fe–Co": 2.47, "Ni–Ni": 2.47}, "neighbours": {"Fe": "2 Co at 2.47 Å, 2 Fe at 2.48 Å and 8 Ni at 2.50 Å [cuboctahedron]", "Co": "2 Fe at 2.47 Å, 2 Co at 2.48 Å and 8 Ni at 2.50 Å [cuboctahedron]", "Ni": "4 Ni (2 at 2.47 and 2 at 2.48 Å), 4 Fe at 2.50 Å and 4 Co at 2.50 Å [cuboctahedron]"}, "lowest_mixture_of_other_formulas": [{"formula": "FeNi3", "space_group": "Pm-3m", "share_of_atoms": 0.6, "formation_energy_eV_per_atom": -0.13, "structure_is_from": "the Materials Project"}, {"formula": "FeCo", "space_group": "Pm-3m", "share_of_atoms": 0.2, "formation_energy_eV_per_atom": -0.219, "structure_is_from": "the Materials Project"}, {"formula": "Co3Ni", "space_group": "P6_3/mmc", "share_of_atoms": 0.2, "formation_energy_eV_per_atom": -0.021, "structure_is_from": "the Materials Project"}], "energy_above_that_mixture_meV_per_atom": 46}, "notes_on_the_results": {"notes": ["Another structure of this formula, one from Alexandria in space group P4/mmm, lies 23 meV per atom below the crystal. That structure has a formation energy of −0.103 eV per atom and 10.9 Å³ per atom, and is listed with 4 atoms in its primitive cell. On its own mesh of k-points, that structure's gap is zero in r²SCAN."]}, "run_times": {"relaxation_and_ground_state": ["The learned potential PET-OMat, first guess at the structure, which DFT may not use (4 atoms): 6 s on 4 vCPUs (AMD EPYC).", "r²SCAN single point, 13 runs: from 4 s (4 atoms, 686 k-points, light settings) to 63 s (8 atoms, 384 k-points, spin-polarised, light settings) on 4 vCPUs (Intel Xeon), summing to 4.7 min.", "r²SCAN single point, 4 runs (spin-polarised): from 17 s (8 atoms, 980 k-points) to 1.8 min (16 atoms, 192 k-points, light settings) on 16 vCPUs (Intel Xeon), summing to 3.0 min.", "r²SCAN relaxation, 5 runs (spin-polarised): from 11 s (4 atoms, 864 k-points, 5 steps) to 46 s (4 atoms, 4,800 k-points, 8 steps) on 16 vCPUs (Intel Xeon), summing to 1.9 min.", "r²SCAN single point (8 atoms, 7×7×7 k-mesh, spin-polarised, light settings): 26 s on 4 vCPUs (Intel Xeon).", "r²SCAN single point with band energies (4 atoms, 4,800 k-points, bands at 708 k-points, spin-polarised): 31 s on 16 vCPUs (Intel Xeon).", "Together these used 1.8 vCPU-hours."]}}